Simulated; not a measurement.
{"formula": "FeOCl", "space_group": "Pmmn", "property": "phonon spectrum", "method": {"name": "harmonic phonons by finite displacements in r²SCAN+U+rVV10", "program": "The DFT code for the forces and phonopy 4.13 for the interpolation, with our own scripts for the force constants and sums", "known_error": "In our tests of r²SCAN on magnetic insulators, mostly with a U, the highest optical frequency at Γ, without any longitudinal shift, was typically 1% from the measured one and at worst 35% (17 crystals), and the entropy, which lacks the spins' part, up to 22% too low (4)."}, "notes": ["The force constants are from frozen waves at 8 distinct wavevectors, on a superlattice that is at least 6 Å across.", "Its magnetic state has less symmetry than its space group, as has any distortion that comes with it, which can split modes, and where it makes two kinds of one named point, the softer is listed.", "The LO–TO splitting is from Born charges and ε∞ found by perturbation theory with PBEsol+U, on the crystal as relaxed in PBEsol+U, with a U of 3.5 eV on Fe, so the longitudinal modes and the highest frequency are less sure than the rest.", "The sums over the modes are given whether or not the crystal survives to each temperature, and leave out anharmonicity, thermal expansion and the spins' part.", "An instability between the calculated wavevectors could be missed, as could a weak one to a uniform strain.", "The Debye temperature is that of a Debye spectrum with the same mean frequency, and can lie far from the usual one, which rests on the sound waves.", "Wavevectors q are in the reciprocal axes of the conventional cell.", "The remaining notes are on the crystal's structure and ground state.", "In our tests on oxides, the gap in r²SCAN with a U missed measured ones by 0.5 eV on average, and was about as often too wide as too narrow.", "r²SCAN+U+rVV10 can choose the wrong magnetic order, or give one to a crystal that really has none."], "caution": "Some of these results are doubtful; see the notes after them.", "values": {"has_imaginary_modes": false, "highest_frequency_cm-1": 662, "optical_frequencies_at_gamma_cm-1": [97, 107, 127, 187, 201, 208, 224, 266, 321, 350, 380, 430, 476, 488, 660], "frequencies_at_zone_boundary_cm-1": {"q = (0, 0, 1/2)": [28, 29, 43, 85, 114, 120, 192, 194, 204, 223, 266, 341, 349, 379, 430, 479, 526, 660], "q = (1/2, 0, 0)": [74, 74, 138, 138, 178, 178, 213, 213, 270, 270, 303, 303, 394, 394, 448, 448, 579, 579], "q = (1/2, 0, 1/2)": [74, 74, 138, 138, 178, 178, 209, 209, 272, 272, 303, 303, 394, 394, 448, 448, 579, 579], "q = (0, 1/2, 1/2)": [93, 93, 106, 110, 142, 142, 197, 199, 284, 290, 351, 355, 362, 373, 375, 380, 644, 646], "q = (0, 1/2, 0)": [103, 104, 106, 110, 135, 135, 197, 199, 284, 289, 352, 355, 362, 373, 376, 380, 645, 645], "q = (1/2, 1/2, 1/2)": [104, 104, 160, 160, 186, 186, 261, 261, 273, 273, 314, 314, 358, 358, 373, 373, 645, 645], "q = (1/2, 1/2, 0)": [105, 105, 160, 160, 185, 185, 259, 259, 273, 273, 314, 314, 360, 360, 373, 373, 645, 645]}, "dispersion_cm-1": {"(ζ, 0, 0)": {"ζ = 0": [0, 0, 0, 97, 107, 127, 201, 207, 208, 224, 321, 350, 380, 430, 436, 476, 488, 660], "ζ = 1/8*": [20, 49, 88, 94, 108, 152, 192, 220, 224, 225, 318, 343, 374, 427, 448, 473, 490, 654], "ζ = 1/4*": [62, 75, 87, 122, 143, 189, 199, 212, 245, 250, 315, 317, 378, 415, 458, 459, 511, 638], "ζ = 3/8*": [75, 79, 106, 148, 152, 197, 205, 225, 265, 268, 284, 319, 388, 398, 449, 455, 543, 612], "ζ = 1/2": [74, 74, 138, 138, 178, 178, 213, 213, 270, 270, 303, 303, 394, 394, 448, 448, 579, 579]}, "(0, ζ, 0)": {"ζ = 0": [0, 0, 0, 97, 112, 127, 187, 201, 208, 224, 266, 321, 350, 380, 430, 484, 628, 660], "ζ = 1/8*": [10, 41, 66, 101, 123, 126, 188, 204, 207, 242, 275, 322, 352, 371, 426, 468, 639, 660], "ζ = 1/4*": [47, 74, 96, 110, 122, 150, 191, 205, 222, 274, 300, 331, 356, 359, 415, 434, 652, 656], "ζ = 3/8*": [83, 95, 106, 117, 120, 151, 194, 202, 260, 290, 333, 348, 351, 369, 396, 397, 647, 651], "ζ = 1/2": [103, 104, 106, 110, 135, 135, 197, 199, 284, 289, 352, 355, 362, 373, 376, 380, 645, 645]}, "(0, 0, ζ)": {"ζ = 0": [0, 0, 0, 97, 107, 127, 187, 201, 208, 224, 266, 333, 350, 380, 430, 479, 512, 660], "ζ = 1/8*": [10, 11, 16, 95, 109, 126, 188, 200, 207, 224, 266, 334, 350, 380, 430, 479, 514, 660], "ζ = 1/4*": [19, 20, 30, 91, 111, 124, 190, 197, 206, 223, 266, 337, 350, 379, 430, 479, 519, 660], "ζ = 3/8*": [25, 27, 39, 87, 113, 121, 193, 193, 205, 223, 266, 340, 350, 379, 430, 479, 524, 660], "ζ = 1/2": [28, 29, 43, 85, 114, 120, 192, 194, 204, 223, 266, 341, 349, 379, 430, 479, 526, 660]}}, "density_of_states": {"bin_width_cm-1": 40, "percent_of_modes": [1, 4, 12, 11, 8, 8, 9, 9, 11, 9, 5, 2, 1, 1, 1, 3, 6]}, "mean_frequency_cm-1": 286, "mean_frequency_by_element_cm-1": {"Fe": 234, "O": 438, "Cl": 186}, "debye_temperature_of_the_mean_frequency_K": 549, "widest_gap_cm-1": 0, "zero_point_energy_meV_per_atom": 53.2, "vibrational_free_energy_meV_per_atom": {"50 K": 53, "100 K": 51, "200 K": 39, "298 K": 19, "600 K": -82, "1000 K": -274}, "vibrational_entropy_J_per_K_mol_atoms": {"50 K": 1.9, "100 K": 6.4, "200 K": 16.0, "298 K": 23.7, "600 K": 39.5, "1000 K": 51.8}, "isochoric_heat_capacity_J_per_K_mol_atoms": {"50 K": 3.8, "100 K": 9.9, "200 K": 17.5, "298 K": 20.8, "600 K": 23.7, "1000 K": 24.5}, "isochoric_specific_heat_at_298_K_J_per_g_K": 0.582, "mean_on_site_force_constant_N_per_m": {"Fe": 220, "O": 201, "Cl": 90}, "rms_displacement_along_one_axis_at_298_K_Å": null, "rms_displacement_along_one_axis_at_0_K_Å": null, "rms_displacement_by_axis_at_298_K_Å": null}, "measured": ["The measured heat capacity is 23.5 J/(K·mol of atoms), at 298 K, by adiabatic calorimetry (Stuve et al., Bureau of Mines Report of Investigations 8420, 1980).", "The measured standard entropy is 27.52 J/(K·mol of atoms), at 298 K, by adiabatic calorimetry (Stuve et al., Bureau of Mines Report of Investigations 8420, 1980).", "A measured heat capacity is at constant pressure, and so tends to lie above one at constant volume. It also includes any share of the spins and of the conduction electrons.", "A measured entropy includes any share of the spins and of the conduction electrons, and what expansion adds, which a value at a fixed volume leaves out.", "Measured: heat capacity 77 J/(mol K) (298 K).", "Measured: standard entropy 25.5 J/(K·mol of atoms) (rhombic, 298 K).", "Measured: standard entropy 76.6 J/(mol K) (rhombic, 298 K).", "Measured: standard entropy 80.8 J/(mol K) (298 K)."], "structure": {"origin_choice": 2, "cell": {"a": 3.297, "b": 3.779, "c": 7.9}, "sites": [["Fe", "2a", 0.25, 0.25, 0.1155], ["O", "2b", 0.25, 0.75, 0.048], ["Cl", "2b", 0.25, 0.75, 0.668]], "relaxed_in": "r²SCAN+U+rVV10 (U = 2.5 eV on Fe)", "starting_structure": "a measured one from the Crystallography Open Database"}, "ground_state": {"method": "r²SCAN+U+rVV10", "program": "dft", "energy_above_hull_meV_per_atom": 1, "magnetic_order": "antiferromagnetic"}, "notes_on_the_results": {"notes": ["No mode is imaginary at the wavevectors that were calculated. Between them the interpolation dips to 5i cm⁻¹ in a few modes, which is probably its own error.", "The optical frequencies at Γ are without the shift of the longitudinal modes, which takes none above the highest.", "The zone's boundary is listed only where a wave doubles the cell. The softest mode there has 59% of its kinetic energy on Fe, 25% on Cl and 16% on O, and moves the atoms mostly along b.", "The spectrum has no gap wider than 6 cm⁻¹.", "The displacements are unsettled and may be far off, and the sums at 50 to 200 K are less sure than the rest, since they rest on the longest waves, which the interpolation makes too soft.", "The forces are those of its calculated antiferromagnetic order at 0 K.", "The dispersion's lines are in the reciprocal axes of the conventional cell, and run from Γ up to the wave that doubles the primitive cell. A point with * is interpolated, which is least sure for the lowest branches, and can make a real mode imaginary. At ζ = 0 the longitudinal modes have their shift for that direction. On a superlattice under 10 Å across, a low mode with * can be off by half or more, as one was in our test of HfVGe. The moments make some equivalent directions unlike. Each line is only one of those, and its indices don't say which. Here the interpolation may well make the lowest modes too soft.", "The remaining notes are on the crystal's structure and ground state.", "In its magnetic order, a distortion strains the crystal by up to 0.3%, which is averaged out in the structure that is given."]}, "run_times": {"this_property": ["r²SCAN+U+rVV10 single point, 56 runs (spin-polarised): from 9 s (12 atoms, 128 k-points) to 40 s (24 atoms, 64 k-points) on 16 vCPUs (AMD EPYC), summing to 20 min.", "PBEsol+U single point (12 atoms, 63 k-points, spin-polarised): 10 s on 4 vCPUs (AMD EPYC).", "PBEsol+U relaxation, 2 runs (12 atoms, spin-polarised): 10 s (192 k-points, 2 steps) and 12 s (63 k-points, 9 steps) on 16 vCPUs (AMD EPYC).", "PBEsol+U single point with band energies, 2 runs (12 atoms, 192 k-points, spin-polarised): 10 s (bands at 48 k-points) and 14 s (bands at 110 k-points) on 16 vCPUs (AMD EPYC).", "PBEsol+U DFPT permittivity and Born charges with their ground state (12 atoms, 72 k-points, further k-points of its own for the field's response, spin-polarised): 40 s on 16 vCPUs (AMD EPYC).", "phonopy, phonon spectrum and thermal properties from given force constants (6 atoms): 2 s on 4 vCPUs (AMD EPYC).", "phonopy, phonon density of states from given force constants (6 atoms): 2 s on 4 vCPUs (AMD EPYC).", "phonopy, phonon dispersion from given force constants (6 atoms): 2 s on 4 vCPUs (AMD EPYC).", "Together these used 5.7 vCPU-hours."]}}